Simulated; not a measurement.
{"formula": "Ti5VGa3", "space_group": "P6_3/mcm", "property": "magnetic ground state among collinear orders", "method": {"name": "r²SCAN", "program": "dft", "known_error": "On metals of V to Ni other than oxides and halides in our tests, it told rightly whether a magnet has a net moment or is an antiferromagnet in 82 of 96, made strong magnets' net moments 14% too large on average, and gave moments to 13 of 22 that have no magnetic order. Its competing phases and elements may have used any of our builds. Put on one zero, their energies agreed within 0.13 meV per atom in nine of ten, but about one magnetic run in fifty ended in another state."}, "notes": ["The moments are spins alone, and a site's is that within a sphere whose radius is about 0.4 of its atom's shortest bond.", "A label such as Ti1 counts that element's sites, in the structure's order.", "Moments that are too large can reverse the polarisation's sign, as they do in iron.", "In our tests r²SCAN made most magnetic metals' net moments too large, a few by over half. A weak moment can be several times too large, and even a large one may not be real."], "caution": "Some of these results are doubtful; see the notes after them.", "structure": {"cell": {"a": 7.797, "c": 5.404}, "sites": [["Ti", "4d", "1/3", "2/3", 0], ["Ti", "6g", 0.3296, 0, 0.25], ["V", "2b", 0, 0, 0], ["Ga", "6g", 0.6647, 0, 0.25]], "relaxed_in": "r²SCAN", "starting_structure": "a calculated one from the Alexandria database"}, "values": {"magnetic_order": "ferrimagnetic", "kind_of_order_is_decided_in_this_method": true, "net_moment_μB_per_formula_unit": 1.51, "magnetisation_T": 0.12, "site_moments_μB": {"Ti1": [0.98, -0.17], "Ti2": 0.1, "V": [1.87, -1.81]}, "spin_polarisation_at_fermi_level_percent": -10, "list_of_orders": [{"order": "spins opposed in all of the V–V pairs at 2.70 Å, none of the Ti1–Ti1 pairs at 4.50 Å and none of the Ti1–V pairs at 4.50 Å (1.0 μB on only half of the Ti)", "energy_meV_per_magnetic_atom": -60}, {"order": "the ground state's order (spins opposed in all of the Ti1–Ti1 pairs at 2.70 Å, all of the V–V pairs at 2.70 Å, none of the Ti1–Ti1 pairs at 4.50 Å and none of the Ti1–V pairs at 4.50 Å)", "energy_meV_per_magnetic_atom": -39}, {"order": "spins opposed in half of the V–V pairs at 2.70 Å (0.1 μB on Ti and 1.1 μB on V)", "energy_meV_per_magnetic_atom": -11.0}, {"order": "parallel spins (0.4 μB on Ti and 0.6 μB on V)", "energy_meV_per_magnetic_atom": 0}]}, "ground_state": {"method": "r²SCAN", "program": "dft", "energy_above_hull_meV_per_atom": 20}, "notes_on_the_results": {"notes": ["By their coarse meshes of k-points, the list's energies can be several meV off.", "The polarisation is averaged over about 0.1 eV, and is negative since it favours the minority spin.", "Spins are opposed in all of the V–V pairs at 2.70 Å.", "This is the lowest state found from 29 collinear starts. The list's distances and energies, per magnetic atom, are from rougher runs with fewer k-points, on one structure close to the final one. With the two compared states relaxed and with the full k-points, this state lies 40 meV per magnetic atom below parallel spins. The order that is lowest in the list has no final run to set against this one, so the pattern of the opposed spins is in doubt. The list leaves out further states, from −2.3 up. The atoms that count as magnetic here are 1/5 of the Ti and all of the V.", "In its magnetic order, a distortion shifts atoms by up to 0.03 Å, which is averaged out in the structure that is given."]}}